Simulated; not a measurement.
{"formula": "Be5Te3Se2", "space_group": "I-4m2", "property": "relaxed structure and formation energy", "method": {"name": "r²SCAN", "program": "our DFT code", "known_error": "On compounds other than oxides and halides in our tests, it missed measured formation enthalpies by 0.06 eV per atom and volumes by 1.6% on average. Its competing phases and elements may have used one too. Put on one zero, their energies agreed within 0.13 meV per atom in nine of ten, but about one magnetic run in fifty ended in another state."}, "notes": ["A learned potential took the relaxation's first steps, and DFT finished it. No distortion of lower symmetry was looked for, except any that an order of spins or orbitals brings, so the crystal may be unstable against one.", "The values with spin–orbit coupling rest on a further run, with no atom moved. All the others leave it out.", "The hull is built from a list of measured and predicted phases of these elements, in the same method. Most of those were relaxed by a learned potential and then loosely by DFT, which in a few left the potential's cell as it was.", "A label such as Be1 counts that element's sites, in the structure's order.", "The formation energy is relative to hcp Be, trigonal Te and trigonal Se.", "Our list of phases has no other structure of this formula, so none was compared.", "The gap in r²SCAN is typically 20 to 30% too narrow, by our tests.", "With spin–orbit coupling a gap in r²SCAN is usually too narrow, so it needn't be nearer the real one than the gap without."], "values": {"formation_energy_eV_per_atom": -0.62, "energy_above_hull_meV_per_atom": 34, "cohesive_energy_eV_per_atom": 3.71, "band_gap_eV": 2.33, "gap_is_direct": false, "least_direct_gap_eV": 2.37, "density_g_per_cm3": 4.77, "volume_Å3_per_atom": 20.38, "magnetic_order": "none", "formation_energy_with_spin_orbit_eV_per_atom": -0.613, "band_gap_with_spin_orbit_eV": 2.06, "least_direct_gap_with_spin_orbit_eV": 2.1, "dimensions_of_bonding": 3, "is_polar": false, "nearest_neighbours_Å": {"Be–Se": 2.29, "Be–Te": 2.42}, "neighbours": {"Be1": "4 Se at 2.29 Å [BeSe₄ tetrahedron, angles 107 to 115°]", "Be2": "4 Te at 2.42 Å [BeTe₄ tetrahedron]", "Be3": "2 Se at 2.29 Å and 2 Te at 2.42 Å [BeSe₂Te₂ tetrahedron, angles 106 to 115°]", "Te1": "4 Be at 2.42 Å", "Te2": "4 Be at 2.42 Å", "Se": "4 Be at 2.29 Å"}, "shortest_distances_of_other_pairs_Å": {"Be–Be": 3.68}, "lowest_mixture_of_other_formulas": [{"formula": "BeTe", "space_group": "F-43m", "share_of_atoms": 0.6, "formation_energy_eV_per_atom": -0.465, "structure_is_from": "the Materials Project"}, {"formula": "BeSe", "space_group": "F-43m", "share_of_atoms": 0.4, "formation_energy_eV_per_atom": -0.939, "structure_is_from": "the Materials Project"}], "energy_above_that_mixture_meV_per_atom": 34}, "structure": {"cell": {"a": 3.871, "c": 27.197}, "sites": [["Be", "2a", 0, 0, 0], ["Be", "4e", 0, 0, 0.1968], ["Be", "4e", 0, 0, 0.4098], ["Te", "2c", 0, 0.5, 0.25], ["Te", "4f", 0, 0.5, 0.6437], ["Se", "4f", 0, 0.5, 0.0451]], "relaxed_in": "r²SCAN", "before_relaxation": {"source": "a calculated one, made by putting other elements into a structure from the Materials Project or the Crystallography Open Database and relaxing it with the learned potential PET-OMat", "space_group": "I-4m2", "cell": {"a": 3.879, "c": 27.263}, "sites": [["Be", "2a", 0, 0, 0], ["Be", "4e", 0, 0, 0.1968], ["Be", "4e", 0, 0, 0.4095], ["Te", "2c", 0, 0.5, 0.25], ["Te", "4f", 0, 0.5, 0.6437], ["Se", "4f", 0, 0.5, 0.0452]]}}, "repeats": [{"of": "relaxation and ground state", "report": ["VASP relaxed Be₅Te₃Se₂ again in r²SCAN, from our DFT code's structure but with its own starting spins, with VASP's own PAW files and energies of the elements. Our DFT code's values are in brackets.", "It has space group I-4m2, with a = 3.877 Å (3.871 Å), c = 27.253 Å (27.197 Å), and no atom shifted by more than 0.001 Å within the cell.", "Formation energy: −0.620 eV per atom (−0.620).", "Volume: 20.48 Å³ per atom (20.38).", "Gap: 2.34 eV (2.33)."], "run_times": {"this_calculation": ["The learned potential PET-OMat, finite-difference Hessian to precondition DFT's relaxation (10 atoms): 10 s on 4 vCPUs (AMD EPYC)."]}}], "notes_on_the_results": {"notes": ["No moments survive from a start with parallel spins.", "The band gap is indirect, from Γ to the zone-boundary point k = (0, 0, 1). At their nearest, the two edges' k-points lie 0.23 Å⁻¹ apart. The least direct gap lies at Γ. Here k is in the reciprocal axes of the conventional cell."]}, "run_times": {"relaxation_and_ground_state": ["The learned potential PET-MAD, first guess at the structure, which DFT may not use (10 atoms): 23 s on 4 vCPUs (AMD EPYC).", "Our DFT code, r²SCAN single point, 3 runs (10 atoms): from 6 s (25 k-points) to 13 s (49 k-points, spin-polarised) on 4 vCPUs, summing to 31 s.", "Our DFT code, r²SCAN relaxation (10 atoms, 49 k-points, 4 steps): 12 s on 4 vCPUs (AMD EPYC).", "Our DFT code, r²SCAN single point with band energies, 2 runs (10 atoms, 49 k-points): 7 s (bands at 6 k-points) and 14 s (bands at 44 k-points) on 4 vCPUs.", "Our DFT code, r²SCAN+SOC single point with band energies (10 atoms, 25 k-points, bands at 8 k-points): 20 s on 4 vCPUs (AMD EPYC).", "Our DFT code, r²SCAN+SOC single point with band energies (10 atoms, 25 k-points, with a search for the band edges over many further k-points): 9 s on 16 vCPUs (AMD EPYC).", "Together these used 9.5 vCPU-minutes."]}}